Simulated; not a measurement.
{"formula": "Ca2NF", "space_group": "Fd-3m", "property": "Seebeck coefficient against doping and temperature", "of": {"carriers": "holes"}, "method": {"name": "Boltzmann equation at a constant relaxation time, on r²SCAN's bands with spin–orbit coupling", "program": "The DFT code and BoltzTraP2 26.3.1"}, "notes": ["BoltzTraP2 interpolated the bands from 42 k-points that symmetry leaves distinct, and misses further points near the edges by about 2 meV.", "Each mass is that of one parabolic band with as many holes and the same conductivity or Seebeck coefficient.", "While one sign of carrier conducts, the coefficient depends on how the relaxation time changes with energy, and not on its length. The second set of values has scattering in proportion to the density of states, which in doped crystals missed measurements by more, nearly always falling short, and sometimes had the wrong sign.", "Doping only moves the Fermi level in the static crystal's bands, which is crude at 10²¹ per cm³. Phonon drag and polarons are left out, and whether the crystal can be so doped or so heated isn't calculated.", "The remaining notes are on the crystal's structure and ground state.", "The gap in r²SCAN is typically 20 to 30% too narrow, by our tests."], "caution": "Some of these results are doubtful; see the notes after them.", "values": {"net_doping_per_cm3": [1e+18, 1e+19, 1e+20, 1e+21], "seebeck_coefficient_microvolt_per_K": {"300 K": [858, 660, 461, 264], "600 K": [908, 710, 512, 313], "900 K": [932, 734, 535, 336]}, "seebeck_coefficient_with_scattering_by_density_of_states_microvolt_per_K": {"300 K": [835, 637, 440, 252], "600 K": [946, 748, 550, 354], "900 K": [969, 770, 572, 374]}, "conductivity_over_relaxation_time_1e18_per_ohm_m_s": {"300 K": [0.004, 0.04, 0.4, 3.9], "600 K": [0.0029, 0.029, 0.29, 2.8], "900 K": [0.0024, 0.025, 0.24, 2.4]}, "fermi_level_below_the_valence_band_top_eV": {"300 K": [-0.21, -0.15, -0.09, -0.02], "600 K": [-0.46, -0.34, -0.22, -0.1], "900 K": [-0.72, -0.54, -0.36, -0.18]}, "conductivity_mass_in_electron_masses": {"300 K": [7.0, 7.0, 7.0, 7.3], "600 K": [9.8, 9.8, 9.8, 10], "900 K": [12, 12, 12, 12]}, "seebeck_mass_in_electron_masses": {"300 K": [17, 17, 17, 16], "600 K": [12, 12, 12, 12], "900 K": [9.9, 9.9, 9.9, 9.8]}, "highest_power_factor_over_relaxation_time_1e10_W_per_m_K2_s": {"300 K": 27, "600 K": 28, "900 K": 27}, "doping_at_that_power_factor_per_cm3": {"300 K": 1e+21, "600 K": 1e+21, "900 K": 1e+21}, "seebeck_coefficient_at_that_power_factor_microvolt_per_K": {"300 K": 264, "600 K": 313, "900 K": 336}, "gap_of_these_bands_eV": 2.28}, "structure": {"origin_choice": 2, "cell": {"a": 9.93}, "sites": [["Ca", "32e", 0.2396, 0.2396, 0.2396], ["N", "16c", 0, 0, 0], ["F", "16d", 0.5, 0.5, 0.5]], "relaxed_in": "r²SCAN", "starting_structure": "a calculated one from the Open Quantum Materials Database"}, "ground_state": {"method": "r²SCAN", "program": "dft", "energy_above_hull_meV_per_atom": 0, "magnetic_order": "none"}, "notes_on_the_results": {"notes": ["The holes are so heavy that they may hop rather than move in bands, which the calculation assumes.", "The bands have a gap of 2.28 eV, against a gap of 2.28 eV without spin–orbit coupling.", "Within 0.3 eV of their top, the valence bands have maxima at L (one valley), at Γ (one valley, shared by 5 bands) and at W (6 valleys, 0.23 eV lower). Valleys with a barrier of under 15 meV between them count as one.", "The highest power factor is sought among the dopings of 10¹⁷ to 10²¹ per cm³ that give the coefficient the carriers' own sign, and leave the Fermi level within 0.5 eV of the gap. At 300, 600 and 900 K it is still rising at one of those limits."], "on_the_method": {"known_error": "In our only tests with gaps over 1 eV in r²SCAN, on three oxides and TiCoSb, whose gaps reach 2.2 eV, it fell short of all 14 measured coefficients, typically by a third."}}, "run_times": {"this_property": ["r²SCAN+SOC single point with band energies, 3 runs (16 atoms, 4×4×4 k-mesh): from 8 s (bands at 2 k-points) to 22 s (bands at 52 k-points) on 16 vCPUs (AMD EPYC), summing to 41 s.", "BoltzTraP2, band interpolation and Boltzmann transport (16 atoms, 16 bands, 42 irreducible k-points): 6 s on 4 vCPUs (Intel Xeon).", "BoltzTraP2, band interpolation and search for valleys (16 atoms, 16 bands, 42 irreducible k-points): 2 s on 4 vCPUs (Intel Xeon).", "Together these used 11 vCPU-minutes."]}}